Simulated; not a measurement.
{"formula": "V5Ru2Ir", "space_group": "I4/mmm", "property": "plasma frequency and Fermi velocity", "method": {"name": "r²SCAN", "program": "The DFT code and BoltzTraP2 26.3.1", "known_error": "In our tests on 28 metals, its plasma frequencies missed the measured ones by 13% in the median and were mostly too high, most of all in the magnets Fe and FeSn, at 1.7 and 2.6 times the measured."}, "notes": ["BoltzTraP2 interpolated the bands from 1183 irreducible k-points. The sums over the Fermi surface are at 300 K, without spin–orbit coupling. The plasma frequency is Drude's, unscreened. All electrons are taken to have one mean free path λ, which isn't calculated. Correlations that make electrons heavier are left out.", "These are the figures of the magnetic order that is given, and can change much with that order.", "The remaining notes are on the crystal's structure and ground state.", "r²SCAN can give a metal moments that are too large, or that the real one lacks, and can choose the wrong order."], "structure": {"cell": {"a": 4.229, "c": 11.982}, "sites": [["V", "2a", 0, 0, 0], ["V", "8g", 0, 0.5, 0.1243], ["Ru", "4e", 0, 0, 0.2511], ["Ir", "2b", 0, 0, 0.5]], "relaxed_in": "r²SCAN", "starting_structure": "a calculated one from the Alexandria database"}, "values": {"plasma_frequency_eV": 4.48, "rms_fermi_velocity_1e5_m_per_s": 3.39, "resistivity_times_mean_free_path_1e-16_ohm_m2": 9.24, "lowest_plasma_frequency_eV": 4.05, "highest_plasma_frequency_eV": 4.68, "resistivity_times_mean_free_path_along_best_axis_1e-16_ohm_m2": 8.34, "resistivity_times_mean_free_path_along_worst_axis_1e-16_ohm_m2": 11.8, "spin_polarisation_of_current_percent": 19}, "ground_state": {"method": "r²SCAN", "program": "dft", "energy_above_hull_meV_per_atom": 47, "magnetic_order": "ferrimagnetic"}, "notes_on_the_results": {"notes": ["The plasma frequency is 4.68 eV in the ab plane and 4.05 along c, with a root mean square of 4.48.", "The resistivity times λ is 8.34 × 10⁻¹⁶ Ω m² in the ab plane and 11.8 along c, with a harmonic mean of 9.24.", "The mean plasma frequency is 3.45 eV for the majority spin and 2.86 eV for the minority spin, which add in squares. In these sums the two spins have 0.76 and 0.14 states per eV and atom, with root-mean-square velocities of 2.85 and 5.50 × 10⁵ m/s. With one relaxation time, the current's spin polarisation is 19%, in favour of the majority spin."]}, "run_times": {"this_property": ["r²SCAN single point with band energies, 8 runs (8 atoms, 864 k-points, spin-polarised): from 8 s (bands at 87 k-points) to 22 s (bands at 592 k-points) on 16 vCPUs, summing to 2.3 min.", "BoltzTraP2, band interpolation and Boltzmann transport, 4 runs (8 atoms, 16 bands): from 8 s (87 irreducible k-points) to 16 s (1,183 irreducible k-points) on 4 vCPUs (AMD EPYC), summing to 45 s.", "Together these used 40 vCPU-minutes."]}}